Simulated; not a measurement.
{"formula": "Ag2MgGeSe4", "space_group": "I-4", "property": "phonon spectrum", "method": {"name": "harmonic phonons by finite displacements in r²SCAN+rVV10", "program": "The DFT code for the forces and phonopy 4.13 for the dynamical matrices, with our own scripts for the force constants, their interpolation and the sums", "known_error": "In our tests of r²SCAN on insulators without moments, the highest optical frequency at Γ, without any longitudinal shift, was typically 1.3% from the measured one (91 crystals) and the entropy at 298 K 1.2% (62), with nine in ten within about 6 and 4%, but one soft polar mode was 30% too low. Those tests had phonopy's usual interpolation, and not this one, which hasn't been tested against measurement. It's least sure for the softest sound waves, which it can make too stiff or too soft, and so for the displacements, above all in layers, chains or molecules."}, "notes": ["The force constants are from frozen waves at 4 distinct wavevectors, on a superlattice that is at least 11 Å across.", "The LO–TO splitting is from Born charges and ε∞ found by perturbation theory with r²SCAN.", "The optical frequencies at Γ are without the shift of the longitudinal modes.", "The sums over the modes are given whether or not the crystal survives to each temperature, and leave out anharmonicity and thermal expansion.", "An instability between the calculated wavevectors could be missed, as could a weak one to a uniform strain.", "The Debye temperature is that of a Debye spectrum with the same mean frequency, and can lie far from the usual one, which rests on the sound waves.", "Wavevectors q are in the reciprocal axes of the conventional cell.", "The remaining notes are on the crystal's structure and ground state.", "r²SCAN+rVV10 puts Cu's and Ag's filled d levels too high, so such a compound's gap is typically 0.6 to 1.1 eV too narrow, and can close."], "values": {"has_imaginary_modes": false, "highest_frequency_cm-1": 306, "optical_frequencies_at_gamma_cm-1": [14, 14, 53, 57, 82, 82, 130, 130, 150, 153, 159, 160, 160, 162, 204, 265, 265, 265, 283, 287, 287], "highest_longitudinal_frequency_at_gamma_cm-1": 306, "frequencies_at_zone_boundary_cm-1": {"q = (0, 0, 1)": [21, 21, 37, 39, 39, 45, 71, 71, 100, 119, 132, 132, 147, 157, 157, 162, 175, 196, 267, 267, 280, 296, 296, 297], "q = (1/2, 0, 1/2)": [24, 26, 35, 45, 50, 61, 73, 81, 99, 111, 117, 134, 153, 156, 163, 164, 170, 199, 263, 270, 273, 281, 293, 300], "q = (1/2, 1/2, 0)": [26, 28, 33, 37, 42, 43, 68, 79, 109, 114, 132, 140, 144, 152, 159, 160, 182, 198, 268, 271, 273, 285, 290, 296]}, "dispersion_cm-1": {"(ζ, 0, 0)": {"ζ = 0": [0, 0, 0, 14, 14, 53, 57, 82, 84, 130, 132, 150, 153, 159, 160, 162, 162, 204, 265, 265, 271, 283, 287, 306], "ζ = 1/4*": [18, 19, 24, 30, 46, 56, 61, 79, 82, 120, 127, 147, 152, 159, 162, 164, 165, 203, 264, 267, 272, 281, 289, 304], "ζ = 1/2*": [24, 30, 33, 42, 54, 61, 69, 82, 95, 111, 119, 136, 149, 159, 162, 164, 171, 199, 264, 270, 273, 282, 292, 300], "ζ = 3/4*": [24, 29, 36, 39, 47, 49, 70, 76, 109, 117, 122, 128, 152, 155, 159, 162, 175, 196, 267, 269, 275, 290, 295, 297], "ζ = 1": [21, 21, 37, 39, 39, 45, 71, 71, 100, 119, 132, 132, 147, 157, 157, 162, 175, 196, 267, 267, 280, 296, 296, 297]}, "(ζ, ζ, 0)": {"ζ = 0": [0, 0, 0, 14, 14, 53, 57, 82, 84, 130, 132, 150, 153, 159, 160, 162, 162, 204, 265, 265, 271, 283, 287, 306], "ζ = 1/8*": [14, 14, 20, 22, 36, 54, 59, 81, 82, 124, 130, 149, 152, 157, 162, 164, 165, 203, 265, 266, 272, 282, 288, 304], "ζ = 1/4*": [20, 25, 29, 32, 54, 58, 67, 78, 82, 113, 130, 146, 150, 151, 164, 165, 169, 202, 265, 269, 272, 281, 290, 301], "ζ = 3/8*": [27, 28, 32, 35, 47, 51, 68, 80, 97, 114, 131, 142, 145, 151, 162, 163, 177, 200, 267, 271, 272, 283, 291, 297], "ζ = 1/2": [26, 28, 33, 37, 42, 43, 68, 79, 109, 114, 132, 140, 144, 152, 159, 160, 182, 198, 268, 271, 273, 285, 290, 296]}, "(0, 0, ζ)": {"ζ = 0": [0, 0, 0, 14, 14, 53, 57, 82, 82, 130, 130, 152, 153, 159, 160, 160, 166, 204, 265, 265, 273, 287, 287, 302], "ζ = 1/4*": [9, 9, 18, 18, 25, 52, 57, 81, 81, 130, 130, 150, 152, 158, 160, 160, 167, 203, 265, 265, 273, 288, 288, 301], "ζ = 1/2*": [15, 15, 27, 27, 40, 49, 66, 78, 78, 131, 131, 143, 149, 159, 159, 160, 171, 200, 266, 266, 276, 291, 291, 300], "ζ = 3/4*": [19, 19, 35, 35, 39, 46, 73, 73, 86, 130, 131, 131, 148, 158, 158, 161, 174, 197, 267, 267, 279, 294, 294, 298], "ζ = 1": [21, 21, 37, 39, 39, 45, 71, 71, 100, 119, 132, 132, 147, 157, 157, 162, 175, 196, 267, 267, 280, 296, 296, 297]}}, "density_of_states": {"bin_width_cm-1": 20, "percent_of_modes": [1, 14, 10, 8, 3, 6, 7, 11, 11, 3, 1, 0, 0, 12, 11, 1]}, "mean_frequency_cm-1": 147, "mean_frequency_by_element_cm-1": {"Ag": 72, "Mg": 248, "Ge": 198, "Se": 146}, "debye_temperature_of_the_mean_frequency_K": 282, "widest_gap_cm-1": 59, "branch_groups": [{"branches": 17, "range_cm-1": [0, 183], "kinetic_energy_percent": {"Se": 54, "Ag": 35}}, {"branches": 1, "range_cm-1": [196, 204], "kinetic_energy_percent": {"Se": 96}}, {"branches": 6, "range_cm-1": [263, 306], "kinetic_energy_percent": {"Mg": 39, "Se": 31, "Ge": 30}}], "zero_point_energy_meV_per_atom": 27.3, "vibrational_free_energy_meV_per_atom": {"50 K": 26, "100 K": 19, "200 K": -8, "298 K": -45, "600 K": -202, "1000 K": -470}, "vibrational_entropy_J_per_K_mol_atoms": {"50 K": 8.5, "100 K": 17.9, "200 K": 31.7, "298 K": 40.8, "600 K": 57.8, "1000 K": 70.4}, "isochoric_heat_capacity_J_per_K_mol_atoms": {"50 K": 10.2, "100 K": 17.1, "200 K": 22.2, "298 K": 23.6, "600 K": 24.6, "1000 K": 24.8}, "isochoric_specific_heat_at_298_K_J_per_g_K": 0.3, "mean_on_site_force_constant_N_per_m": {"Ag": 49, "Mg": 98, "Ge": 205, "Se": 125}, "rms_displacement_along_one_axis_at_298_K_Å": {"Ag": 0.211, "Mg": 0.147, "Ge": 0.115, "Se": 0.146}, "rms_displacement_along_one_axis_at_0_K_Å": {"Ag": 0.059, "Mg": 0.063, "Ge": 0.043, "Se": 0.048}, "rms_displacement_by_axis_at_298_K_Å": {"Ag": {"c": 0.204, "perpendicular to c": 0.215}, "Mg": {"c": 0.14, "perpendicular to c": 0.15}, "Ge": {"c": 0.114, "perpendicular to c": 0.115}, "Se": {"c": 0.157, "perpendicular to c": 0.14}}}, "structure": {"cell": {"a": 5.997, "c": 11.311}, "sites": [["Ag", "2a", 0, 0, 0], ["Ag", "2c", 0, 0.5, 0.25], ["Mg", "2b", 0, 0, 0.5], ["Ge", "2d", 0, 0.5, 0.75], ["Se", "8g", 0.2252, 0.2665, 0.63]], "relaxed_in": "r²SCAN+rVV10", "starting_structure": "a calculated one from the Alexandria database"}, "ground_state": {"method": "r²SCAN+rVV10", "program": "dft", "energy_above_hull_meV_per_atom": 29, "magnetic_order": "none"}, "notes_on_the_results": {"notes": ["For the interpolation, each force constant, apart from the dipoles' part, which is summed by Ewald's method, is shared among its pair's periodic images, with weights that fall as the seventh power of their distance, and the shares are then adjusted to meet Born and Huang's conditions of rotational invariance and zero stress. That leaves the modes at the superlattice's own wavevectors as they were calculated.", "The zone's boundary is listed only where a wave doubles the cell. The softest mode there has 67% of its kinetic energy on Ag and 32% on Se, and moves the atoms mostly perpendicular to c. Ag moves furthest.", "The dispersion's lines are in the reciprocal axes of the conventional cell, and run from Γ up to the wave that doubles the primitive cell. A point with * is interpolated, which is least sure for the lowest branches, and can make a real mode imaginary, or an imaginary one real. At ζ = 0 the longitudinal modes have their shift for that direction."]}, "run_times": {"this_property": ["r²SCAN+rVV10 single point (8 atoms, 256 k-points): 29 s on 4 vCPUs (AMD EPYC).", "r²SCAN+rVV10 single point, 58 runs: from 13 s (8 atoms, 256 k-points) to 72 s (16 atoms, 128 k-points) on 16 vCPUs, summing to 30 min.", "r²SCAN DFPT permittivity and Born charges with their ground state (8 atoms, 128 k-points, 432-point k-mesh for the density and further k-points of its own for the field's response): 7.6 min on 4 vCPUs (Intel Xeon).", "phonopy, phonon spectrum and thermal properties from given force constants (8 atoms): 3 s on 4 vCPUs (AMD EPYC).", "phonopy, phonon spectrum and thermal properties from given force constants (8 atoms): 10 s on 1 vCPU (Intel Xeon).", "phonopy, phonon density of states from given force constants (8 atoms): 4 s on 1 vCPU (Intel Xeon).", "phonopy, phonon dispersion from given force constants (8 atoms): 1 s on 1 vCPU (Intel Xeon).", "Together these used 8.4 vCPU-hours."]}}